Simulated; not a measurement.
{"formula": "SnGeO3", "space_group": "R-3", "property": "band gap", "method": {"name": "HSE06, without phonons or spin–orbit coupling, but for the values that name the coupling", "program": "dft", "known_error": "In our tests on 31 oxides and halides of Zn, Cd, Ga, In, Ge, Sn or Sb, HSE06's gap was nearly always narrower than the measured one, by 0.55 eV on average."}, "notes": ["HSE06's band edges were sought on its k-mesh, at points where the ground state's bands lie at or near their edges, and where its own levels pointed to a narrower gap. So a place that symmetry doesn't fix is usually taken from those bands, and is only rough.", "The change that spin–orbit coupling makes to the gap is from HSE06 made self-consistent with it.", "Coordinates of k are in the reciprocal axes of the conventional cell."], "caution": "The crystal's structure or ground state is in some doubt; see the notes after the results.", "values": {"band_gap_eV": 2.8, "gap_type": "indirect", "valence_top_at": "zone-boundary point k = (0, 1, 0.5)", "conduction_bottom_at": "near k = (0, 0, 0.43)", "least_direct_gap_eV": 3.26, "least_direct_gap_at": "near k = (0.44, −0.42, 0.48)", "band_gap_with_spin_orbit_eV": 2.79, "least_direct_gap_with_spin_orbit_eV": 3.24}, "structure": {"cell": {"a": 15.534, "c": 7.192}, "sites": [["Sn", "18f", 0.0308, 0.2475, 0.4791], ["Ge", "18f", 0.0372, 0.2202, 0.9798], ["O", "18f", 0.0056, 0.7443, 0.215], ["O", "18f", 0.0161, 0.4462, 0.8039], ["O", "18f", 0.0621, 0.8794, 0.9003]], "relaxed_in": "r²SCAN", "starting_structure": "a calculated one from the Alexandria database"}, "ground_state": {"method": "r²SCAN", "program": "dft", "energy_above_hull_meV_per_atom": 62, "band_gap_eV": 2.22, "band_gap_with_spin_orbit_eV": 2.21, "magnetic_order": "none"}, "notes_on_the_results": {"notes": ["The remaining notes are on the crystal's structure and ground state.", "Another structure of this formula, one from OQMD in space group R-3 too but with its atoms arranged differently, lies 61 meV per atom below the crystal."]}, "run_times": {"this_property": ["HSE06 single point with band energies, 2 runs (30 atoms, bands at 3 k-points): 52 s (28 k-points) and 58 s (3×3×3 k-mesh) on 16 vCPUs (AMD EPYC).", "HSE06+SOC single point with band energies (30 atoms, 3×3×3 k-mesh, bands at 3 k-points): 15 min on 8 vCPUs (AMD EPYC).", "Together these used 2.4 vCPU-hours."]}}